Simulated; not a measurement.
{"formula": "Sr2FeGe2O7", "space_group": "P2_12_12", "property": "refractive index and optical absorption", "method": {"name": "r²SCAN+U by independent particles, moved to HSE06's gap, without excitons, local fields, phonons or spin–orbit coupling", "program": "dft", "known_error": "We have no test on magnets, and in our tests on 54 other crystals with direct gaps over 1.2 eV, it missed the refractive index measured below the gap by 3% on average."}, "notes": ["In a magnet one shift for all transitions is crude, and those within an ion's own shell, which colour many such crystals, are missing.", "The onsets share the error of HSE06's gap. In our tests on 44 magnetic insulators of 3d metals, HSE06 missed the measured gap, mostly an edge of absorption, by 0.7 eV on average, and was usually too wide.", "The remaining notes are on the crystal's structure and ground state.", "In our tests on oxides, the gap in r²SCAN with a U missed measured ones by 0.5 eV on average, and was about as often too wide as too narrow.", "r²SCAN+U can choose the wrong magnetic order, or give one to a crystal that really has none.", "With a U, an order of the d orbitals can distort a crystal far more than it really does."], "caution": "Some of these results are doubtful; see the notes after them.", "values": {"refractive_index_at_long_wavelengths": 1.75, "electronic_permittivity": 3.08, "refractive_index_at_589_nm": 1.79, "refractive_index_at_589_nm_by_polarisation": {"along a": 1.78, "along b": 1.78, "along c": 1.81}, "birefringence_at_long_wavelengths": 0.034, "birefringence_at_589_nm": 0.03, "abbe_number": null, "onset_of_direct_absorption_at_1_per_μm_eV": 3.87, "onset_above_band_gap_eV": 1.85, "onset_of_direct_absorption_at_10_per_μm_eV": 5.69, "direct_absorption_at_589_nm_per_μm": 0.016, "efficiency_of_an_ideal_solar_cell_0.5_μm_thick_by_direct_absorption_percent": 2.6}, "structure": {"cell": {"a": 8.206, "b": 8.336, "c": 5.297}, "sites": [["Sr", "4c", 0.1658, 0.3342, 0.0073], ["Fe", "2a", 0, 0, 0.5054], ["Ge", "4c", 0.1403, 0.6417, 0.5491], ["O", "2b", 0, 0.5, 0.683], ["O", "4c", 0.0764, 0.815, 0.709], ["O", "4c", 0.1369, 0.6376, 0.2239], ["O", "4c", 0.1803, 0.0867, 0.2942]], "relaxed_in": "r²SCAN+U (U = 2.5 eV on Fe)", "starting_structure": "a guess, made by putting other elements into a known structure and scaling its cell"}, "ground_state": {"method": "r²SCAN+U", "program": "dft", "energy_above_hull_meV_per_atom": 0, "magnetic_order": "antiferromagnetic"}, "notes_on_the_results": {"notes": ["Every transition is moved up by 0.57 eV, which makes the least direct gap 2.05 eV, as in HSE06. The band gap in HSE06 is 2.02 eV, and without phonons nothing is absorbed between the two.", "The transition across r²SCAN+U's least direct gap, at Γ, is forbidden or nearly so: its Kane energy 2|p|²/m is under 0.01 eV. The first transition at that point whose mean Kane energy is 1 eV or more lies 3.02 eV higher.", "Direct absorption that is under 1 per μm, but can still matter in a thick piece, begins at the least direct gap of 2.05 eV.", "The polarisations' onsets lie close together: their spread, from where one reaches 1 per μm to where all do, is 0.03 eV.", "Up to 9 eV, the mean ε₂, smoothed by 0.1 eV, has peaks of 2.3 at 7.5 eV and 3.1 at 8.6 eV.", "Light of 589 nm lies above the direct gap, so the index there is the real part of a complex one, which we haven't tested and which can change fast with the wavelength. The mean index rises by 0.0222 from 656 to 486 nm, for an Abbe number of 35.5, which doesn't count, since the crystal absorbs at or near those wavelengths.", "Sunlight (AM1.5G) offers 14.2 mA/cm² above the band gap of 2.02 eV, of which a film 500 nm thick on a mirror, with no reflection at its front, absorbs 1.7. With only the radiative loss of a perfect absorber with that gap, a film's efficiency would be 2.6%.", "The remaining notes are on the crystal's structure and ground state.", "The crystal's relaxation began in space group P-42_1m with 24 atoms in the primitive cell, and didn't keep that symmetry.", "The lowest calculated mixture of competing phases rests on the fitted energy of Fe, with which that metal's compounds are usually off by 0.1 eV for each of its atoms, and seldom by over 0.3. Alloys and other metal-rich compounds of Fe are left out in r²SCAN+U, and one of them might lower the mixture."]}, "run_times": {"this_property": ["HSE06 single point with band energies (24 atoms, 36 k-points, bands at 6 k-points, spin-polarised): 2.5 min on 16 vCPUs (AMD EPYC).", "r²SCAN+U single point with independent-particle optics (24 atoms, 120 k-points, 60-point k-mesh for the optics, 212 bands, k·p interpolation between the k-points, spin-polarised): 2.1 min on 16 vCPUs (AMD EPYC).", "r²SCAN+U single point with independent-particle optics (24 atoms, 120 k-points, 1 k-point for the optics, 62 empty bands, spin-polarised): 1.9 min on 16 vCPUs (AMD EPYC).", "Together these used 1.7 vCPU-hours."]}}